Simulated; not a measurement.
{"formula": "TiIrZnAl", "space_group": "F-43m", "property": "relaxed structure and formation energy", "method": {"name": "r²SCAN", "program": "dft", "known_error": "On alloys and other crystals with few anions or none in our tests, it missed measured formation enthalpies by 0.05 eV per atom and volumes by 1.5% on average. Its competing phases and elements may have used one too. Put on one zero, their energies agreed within 0.13 meV per atom in nine of ten, but about one magnetic run in fifty ended in another state."}, "notes": ["A learned potential took the relaxation's first steps, and DFT finished it. No distortion of lower symmetry was looked for, except any that an order of spins or orbitals brings, so the crystal may be unstable against one.", "The values with spin–orbit coupling rest on a further run, with no atom moved. All the others leave it out.", "The hull is built from a list of measured and predicted phases of these elements, in the same method. Most of those were relaxed by a learned potential and then loosely by DFT, which in a few left the potential's cell as it was.", "In our tests the cohesive energies of 22 transition metals missed by 0.4 eV per atom on average, and a compound carries its elements' errors in proportion.", "Our list of phases has no other structure of this formula, so none was compared.", "In an intermetallic compound, boride, carbide or silicide of a transition metal, the gap in r²SCAN can be too wide as well as too narrow."], "caution": "Some of these results are doubtful; see the notes after them.", "values": {"formation_energy_eV_per_atom": -0.739, "energy_above_hull_meV_per_atom": 0, "cohesive_energy_eV_per_atom": 4.96, "band_gap_eV": 0.42, "gap_is_direct": false, "least_direct_gap_eV": 1.07, "density_g_per_cm3": 9.65, "volume_Å3_per_atom": 14.31, "magnetic_order": "none", "formation_energy_with_spin_orbit_eV_per_atom": -0.734, "band_gap_with_spin_orbit_eV": 0.39, "least_direct_gap_with_spin_orbit_eV": 1.0, "dimensions_of_bonding": 3, "is_polar": false, "nearest_neighbours_Å": {"Ir–Al": 2.65, "Ti–Ir": 2.65, "Ti–Zn": 2.65}, "neighbours": {"Ti": "4 Ir at 2.65 Å, 4 Zn at 2.65 Å and 6 Al at 3.06 Å", "Ir": "4 Ti at 2.65 Å, 4 Al at 2.65 Å and 6 Zn at 3.06 Å", "Zn": "4 Ti at 2.65 Å, 4 Al at 2.65 Å and 6 Ir at 3.06 Å", "Al": "4 Ir at 2.65 Å, 4 Zn at 2.65 Å and 6 Ti at 3.06 Å"}, "lowest_mixture_of_other_formulas": [{"formula": "Ir2TiAl", "space_group": "I4/mmm", "share_of_atoms": 0.348, "formation_energy_eV_per_atom": -1.078, "structure_is_from": "OQMD"}, {"formula": "Ti8Ir7Al15", "space_group": "Imm2", "share_of_atoms": 0.326, "formation_energy_eV_per_atom": -0.896, "structure_is_by_analogy": true}, {"formula": "TiZn2", "space_group": "P6_3/mmc", "share_of_atoms": 0.178, "formation_energy_eV_per_atom": -0.29, "structure_is_from": "the Materials Project"}, {"formula": "Ti5Zn39", "space_group": "C2/m", "share_of_atoms": 0.148, "formation_energy_eV_per_atom": -0.119, "structure_is_by_analogy": true}], "energy_above_that_mixture_meV_per_atom": -2}, "structure": {"cell": {"a": 6.117}, "sites": [["Ti", "4a", 0, 0, 0], ["Ir", "4c", 0.25, 0.25, 0.25], ["Zn", "4d", 0.75, 0.75, 0.75], ["Al", "4b", 0.5, 0.5, 0.5]], "relaxed_in": "r²SCAN", "before_relaxation": {"source": "a calculated one from the Alexandria database", "space_group": "F-43m", "cell": {"a": 6.162}, "sites": [["Ti", "4a", 0, 0, 0], ["Ir", "4c", 0.25, 0.25, 0.25], ["Zn", "4d", 0.75, 0.75, 0.75], ["Al", "4b", 0.5, 0.5, 0.5]]}}, "notes_on_the_results": {"notes": ["With a gap as narrow as this crystal's, r²SCAN can put the wrong valley lowest, as it does in Ge.", "The formation energy is relative to ω-Ti (lower in r²SCAN than its usual form), fcc Ir, hcp Zn and fcc Al.", "No moments survive from a start with parallel spins.", "The band gap is indirect, from L to X. The least direct gap lies at L."]}, "run_times": {"relaxation_and_ground_state": ["The learned potential PET-MAD, first guess at the structure, which DFT may not use (4 atoms): 11 s on 4 vCPUs (Intel Xeon).", "r²SCAN single point, 4 runs (4 atoms): from 5 s (9×9×9 k-mesh) to 6 s (864 k-points) on 4 vCPUs (AMD EPYC), summing to 22 s.", "r²SCAN relaxation (4 atoms, 7×7×7 k-mesh, 4 steps): 6 s on 4 vCPUs (AMD EPYC).", "r²SCAN single point with band energies, 2 runs (4 atoms, 7×7×7 k-mesh): 6 s (bands at 85 k-points) and 6 s (bands at 20 k-points) on 4 vCPUs (AMD EPYC).", "r²SCAN+SOC single point with band energies (4 atoms, 6×6×6 k-mesh, bands at 9 k-points): 8 s on 4 vCPUs (AMD EPYC).", "Together these used 3.9 vCPU-minutes."]}}